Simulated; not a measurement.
{"formula": "RbTlF4", "space_group": "Pbcm", "property": "phonon spectrum", "method": {"name": "harmonic phonons by finite displacements in r²SCAN", "program": "Our DFT code for the forces and phonopy 4.13 for the interpolation, with our own scripts for the force constants and sums", "known_error": "In our tests of r²SCAN, 11 of 136 crystals with a measured structure had an imaginary mode, and in 7 crystals whose lowest mode was at 20i to 73i cm⁻¹, VASP's lay within 9 cm⁻¹ of it."}, "notes": ["The force constants are from frozen waves at 8 distinct wavevectors, on a superlattice that is at least 12 Å across.", "The LO–TO splitting is from Born charges and ε∞ found by perturbation theory in our DFT code with r²SCAN.", "The optical frequencies at Γ are without the shift of the longitudinal modes.", "The zone's boundary is listed only where a wave doubles the cell.", "The dispersion's lines are in the reciprocal axes of the conventional cell, and run from Γ up to the wave that doubles the primitive cell. A point with * is interpolated, which is least sure for the lowest branches, and can make a real mode imaginary. At ζ = 0 the longitudinal modes have their shift for that direction. A mode with * that lies below the lowest calculated one may be the interpolation's own error.", "A negative frequency is an imaginary one.", "Wavevectors q are in the reciprocal axes of the conventional cell.", "The vibrations are calculated without spin–orbit coupling, which can shift them with such heavy atoms.", "The remaining notes are on the crystal's structure and ground state.", "The crystal's relaxation began in space group Pca2_1 with 24 atoms in the primitive cell, and ended within 0.03 Å of the higher symmetry of space group Pbcm.", "The gap of a halide in r²SCAN is typically 25 to 35% too narrow, by our tests."], "caution": "Some of these results are doubtful; see the notes after them.", "values": {"has_imaginary_modes": true, "most_imaginary_frequency_cm-1": -21, "most_imaginary_at": "Γ", "highest_frequency_cm-1": 533, "optical_frequencies_at_gamma_cm-1": [-21, 37, 39, 41, 52, 53, 53, 57, 62, 65, 69, 70, 77, 77, 78, 80, 82, 93, 96, 97, 98, 98, 103, 105, 106, 112, 117, 120, 120, 124, 125, 126, 128, 132, 136, 141, 143, 146, 146, 151, 171, 176, 177, 199, 201, 220, 222, 227, 228, 237, 244, 244, 249, 312, 346, 347, 359, 364, 366, 393, 394, 461, 477, 485, 488, 490, 495, 497, 497], "highest_longitudinal_frequency_at_gamma_cm-1": 533, "frequencies_at_zone_boundary_cm-1": {"q = (1/2, 0, 0)": [-13, 28, 32, 37, 37, 44, 47, 50, 54, 56, 56, 59, 60, 69, 71, 72, 73, 76, 78, 83, 85, 96, 98, 102, 102, 102, 102, 105, 107, 112, 116, 118, 124, 128, 129, 129, 131, 132, 135, 140, 144, 150, 159, 174, 178, 183, 194, 196, 222, 227, 230, 233, 240, 240, 243, 274, 310, 326, 333, 339, 364, 367, 394, 394, 468, 479, 489, 493, 497, 498, 498, 529], "q = (1/2, 0, 1/2)": [23, 23, 35, 35, 47, 47, 52, 52, 58, 58, 59, 59, 64, 64, 66, 66, 76, 76, 79, 79, 91, 91, 96, 96, 102, 102, 105, 105, 108, 108, 114, 114, 120, 120, 126, 126, 146, 146, 148, 148, 155, 155, 165, 165, 181, 181, 192, 192, 226, 226, 228, 228, 232, 232, 258, 258, 322, 322, 359, 359, 361, 361, 368, 368, 484, 484, 491, 491, 496, 496, 513, 513], "q = (0, 1/2, 0)": [25, 25, 28, 28, 48, 48, 48, 48, 58, 58, 63, 63, 65, 65, 66, 66, 72, 72, 82, 82, 88, 88, 96, 96, 104, 104, 110, 110, 112, 112, 118, 118, 124, 124, 134, 134, 136, 136, 146, 146, 152, 152, 167, 167, 192, 192, 204, 204, 223, 223, 225, 225, 231, 231, 247, 247, 334, 334, 356, 356, 382, 382, 393, 393, 474, 474, 487, 487, 494, 494, 499, 499], "q = (0, 0, 1/2)": [27, 27, 32, 32, 39, 39, 44, 44, 60, 60, 62, 62, 64, 64, 68, 68, 75, 75, 83, 83, 91, 91, 94, 94, 102, 102, 107, 107, 111, 111, 117, 117, 130, 130, 138, 138, 140, 140, 148, 148, 149, 149, 164, 164, 192, 192, 203, 203, 222, 222, 228, 228, 232, 232, 243, 243, 331, 331, 364, 364, 365, 365, 398, 398, 484, 484, 490, 490, 494, 494, 495, 495], "q = (1/2, 1/2, 0)": [34, 34, 37, 37, 44, 44, 55, 55, 57, 57, 60, 60, 62, 62, 72, 72, 73, 73, 79, 79, 79, 79, 92, 92, 104, 104, 114, 114, 116, 116, 116, 116, 119, 119, 125, 125, 137, 137, 139, 139, 154, 154, 170, 170, 188, 188, 191, 191, 225, 225, 228, 228, 231, 231, 260, 260, 332, 332, 338, 338, 350, 350, 394, 394, 476, 476, 494, 494, 497, 497, 512, 512], "q = (1/2, 1/2, 1/2)": [35, 35, 35, 35, 50, 50, 50, 50, 58, 58, 58, 58, 68, 68, 68, 68, 83, 83, 83, 83, 90, 90, 90, 90, 99, 99, 99, 99, 109, 109, 109, 109, 130, 130, 130, 130, 140, 140, 140, 140, 170, 170, 170, 170, 186, 186, 186, 186, 220, 220, 220, 220, 247, 247, 247, 247, 343, 343, 343, 343, 361, 361, 361, 361, 489, 489, 489, 489, 504, 504, 504, 504], "q = (0, 1/2, 1/2)": [37, 37, 37, 37, 49, 49, 49, 49, 62, 62, 62, 62, 66, 66, 66, 66, 80, 80, 80, 80, 89, 89, 89, 89, 101, 101, 101, 101, 114, 114, 114, 114, 132, 132, 132, 132, 147, 147, 147, 147, 162, 162, 162, 162, 198, 198, 198, 198, 223, 223, 223, 223, 235, 235, 235, 235, 348, 348, 348, 348, 380, 380, 380, 380, 489, 489, 489, 489, 493, 493, 493, 493]}, "dispersion_cm-1": {"(ζ, 0, 0)": {"ζ = 0": [-21, 0, 0, 0, 37, 39, 41, 52, 53, 53, 57, 62, 69, 70, 71, 77, 77, 78, 81, 82, 93, 96, 97, 98, 99, 105, 106, 109, 117, 120, 120, 124, 124, 126, 126, 128, 132, 136, 141, 143, 146, 146, 151, 172, 176, 177, 200, 201, 220, 221, 227, 228, 237, 244, 244, 278, 312, 346, 347, 359, 364, 366, 393, 394, 461, 477, 485, 488, 489, 495, 497, 533], "ζ = 1/6*": [-24, 15, 17, 24, 39, 41, 41, 49, 51, 56, 58, 59, 68, 70, 72, 75, 76, 77, 79, 81, 88, 94, 98, 99, 105, 105, 105, 111, 113, 116, 120, 122, 124, 128, 128, 129, 132, 133, 139, 143, 144, 150, 150, 174, 176, 179, 198, 199, 222, 222, 229, 229, 238, 243, 244, 277, 312, 341, 342, 353, 364, 367, 393, 394, 463, 478, 487, 488, 492, 496, 497, 532], "ζ = 1/4*": [-23, 21, 23, 35, 38, 42, 45, 46, 52, 54, 56, 62, 66, 70, 71, 72, 74, 75, 81, 81, 84, 95, 99, 100, 103, 104, 107, 108, 113, 115, 116, 122, 123, 128, 130, 130, 131, 132, 136, 143, 143, 150, 153, 176, 176, 180, 197, 197, 222, 223, 230, 230, 238, 242, 243, 276, 312, 336, 339, 348, 364, 367, 394, 394, 465, 478, 488, 489, 494, 497, 497, 531], "ζ = 1/2": [-13, 28, 32, 37, 37, 44, 47, 50, 54, 56, 56, 59, 60, 69, 71, 72, 73, 76, 78, 83, 85, 96, 98, 102, 102, 102, 102, 105, 107, 112, 116, 118, 124, 128, 129, 129, 131, 132, 135, 140, 144, 150, 159, 174, 178, 183, 194, 196, 222, 227, 230, 233, 240, 240, 243, 274, 310, 326, 333, 339, 364, 367, 394, 394, 468, 479, 489, 493, 497, 498, 498, 529]}, "(0, ζ, 0)": {"ζ = 0": [-21, 0, 0, 0, 39, 41, 42, 52, 53, 53, 57, 62, 65, 69, 70, 77, 77, 78, 80, 81, 93, 97, 98, 99, 99, 103, 105, 106, 112, 117, 120, 120, 124, 125, 126, 128, 133, 141, 143, 146, 146, 151, 171, 176, 177, 199, 199, 203, 220, 221, 227, 228, 237, 244, 247, 249, 312, 346, 347, 359, 364, 393, 394, 423, 461, 477, 485, 488, 489, 497, 497, 502], "ζ = 1/4*": [-9, 15, 24, 34, 37, 37, 47, 50, 52, 59, 60, 62, 64, 68, 69, 74, 76, 77, 77, 80, 87, 92, 97, 100, 101, 106, 107, 109, 110, 115, 118, 121, 123, 126, 126, 129, 136, 141, 142, 148, 150, 155, 161, 174, 184, 197, 200, 204, 221, 222, 226, 227, 233, 241, 247, 247, 319, 350, 350, 357, 362, 393, 394, 409, 467, 477, 485, 489, 490, 497, 497, 501], "ζ = 1/2": [25, 25, 28, 28, 48, 48, 48, 48, 58, 58, 63, 63, 65, 65, 66, 66, 72, 72, 82, 82, 88, 88, 96, 96, 104, 104, 110, 110, 112, 112, 118, 118, 124, 124, 134, 134, 136, 136, 146, 146, 152, 152, 167, 167, 192, 192, 204, 204, 223, 223, 225, 225, 231, 231, 247, 247, 334, 334, 356, 356, 382, 382, 393, 393, 474, 474, 487, 487, 494, 494, 499, 499]}, "(0, 0, ζ)": {"ζ = 0": [-21, 0, 0, 0, 37, 39, 42, 53, 53, 56, 57, 62, 65, 69, 70, 77, 77, 78, 80, 81, 93, 96, 97, 98, 99, 103, 106, 107, 112, 117, 120, 120, 124, 125, 127, 132, 136, 141, 143, 146, 146, 151, 171, 176, 177, 199, 199, 201, 220, 221, 227, 228, 237, 244, 244, 249, 312, 346, 347, 359, 364, 366, 393, 450, 461, 477, 488, 489, 492, 495, 497, 497], "ζ = 1/4*": [8, 14, 16, 36, 38, 38, 42, 51, 54, 57, 59, 60, 62, 67, 73, 74, 76, 77, 79, 82, 90, 93, 95, 98, 99, 104, 105, 109, 109, 110, 120, 127, 128, 131, 131, 131, 135, 142, 144, 147, 148, 151, 167, 169, 185, 196, 201, 202, 221, 222, 227, 228, 238, 239, 240, 247, 319, 342, 352, 364, 364, 371, 383, 428, 474, 482, 487, 491, 493, 494, 494, 497], "ζ = 1/2": [27, 27, 32, 32, 39, 39, 44, 44, 60, 60, 62, 62, 64, 64, 68, 68, 75, 75, 83, 83, 91, 91, 94, 94, 102, 102, 107, 107, 111, 111, 117, 117, 130, 130, 138, 138, 140, 140, 148, 148, 149, 149, 164, 164, 192, 192, 203, 203, 222, 222, 228, 228, 232, 232, 243, 243, 331, 331, 364, 364, 365, 365, 398, 398, 484, 484, 490, 490, 494, 494, 495, 495]}}, "density_of_states": {"bin_width_cm-1": 40, "percent_of_modes": [5, 21, 18, 14, 8, 8, 3, 0, 6, 5, 0, 1, 9, 0], "percent_imaginary": 0.3}, "mean_frequency_cm-1": null, "zero_point_energy_meV_per_atom": null, "vibrational_entropy_J_per_K_mol_atoms": null, "isochoric_heat_capacity_J_per_K_mol_atoms": null}, "structure": {"cell": {"a": 6.226, "b": 8.295, "c": 8.429}, "sites": [["Rb", "4d", 0.4841, 0.1892, 0.25], ["Tl", "4a", 0, 0, 0], ["F", "4c", 0.1417, 0.25, 0], ["F", "4d", 0.1132, 0.5258, 0.25], ["F", "8e", 0.3017, 0.5772, 0.5671]], "relaxed_in": "r²SCAN", "starting_structure": "a calculated one from the Materials Project"}, "ground_state": {"method": "r²SCAN", "program": "our DFT code", "energy_above_hull_meV_per_atom": 0, "magnetic_order": "none"}, "notes_on_the_results": {"notes": ["There are imaginary modes at 2 of the 8 wavevectors that were calculated. The lowest calculated mode is 21i cm⁻¹ at Γ. It has 91% of its kinetic energy on F. F moves furthest. So the crystal would probably distort at 0 K, unless zero-point motion prevents it. Heat can make such a structure stable, which harmonic phonons can't show.", "The sums over the modes don't count as values, since they need every mode to be real. With every imaginary mode, which is 0.3% of all, taken as a real one of the same size, the sums over the zone give a mean frequency of 188 cm⁻¹, a zero-point energy of 34.9 meV per atom, and at 298 K an entropy of 36.0 and a heat capacity of 22.7 J/(K·mol of atoms). The lowest gap in the spectrum runs from 205 to 219 cm⁻¹.", "The remaining notes are on the crystal's structure and ground state.", "Learned potentials relaxed some other structures of this formula and put them higher, and DFT didn't calculate them, so one may still be lower."]}, "run_times": {"this_property": ["Our DFT code, r²SCAN single point (24 atoms, 64 k-points): 37 s on 4 vCPUs (AMD EPYC).", "Our DFT code, r²SCAN single point, 92 runs: from 10 s (24 atoms, 64 k-points) to 51 s (48 atoms, 32 k-points) on 16 vCPUs, summing to 40 min.", "Our DFT code, r²SCAN DFPT permittivity and Born charges with their ground state (24 atoms, 24 k-points, further k-points of its own for the field's response): 32 s on 16 vCPUs (AMD EPYC).", "phonopy, phonon spectrum and thermal properties from given force constants (24 atoms): 5 s on 4 vCPUs (AMD EPYC).", "phonopy, phonon density of states from given force constants (24 atoms): 3 s on 4 vCPUs (AMD EPYC).", "phonopy, phonon dispersion from given force constants (24 atoms): 2 s on 4 vCPUs (AMD EPYC).", "Together these used 11 vCPU-hours."]}}